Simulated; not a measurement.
{"formula": "Ge2SeS", "space_group": "Pmc2_1", "property": "point defect", "of": {"defect": "S on Se's site"}, "method": {"name": "r²SCAN+rVV10 supercell at one k-point, searched from several starting structures in PBEsol, corrected for its size, and set against HSE06's band edges", "program": "VASP 6.6.1, with our DFT code for the band edges and the permittivity, and pydefect 0.10.1 for the correction", "known_error": "This sort of defect wasn't checked systematically, but donors' levels deeper than 0.1 eV were 0.4 eV from measured ones on average, and anion vacancies' 0.6 eV; formation energies were 0.5 eV off for Schottky and Frenkel pairs, nearly all in halides, and a like calculation of neutral oxygen vacancies was 0.8 eV off."}, "notes": ["Charges from +2 to −2 were calculated, in a supercell of 48 atoms whose images lie 9.7 Å apart. There, at one mean-value k-point, away from Γ, VASP relaxed 14 defect structures with PBEsol, and then, with r²SCAN+rVV10, the best at each charge that the defect held. A relaxation stops, often at its first step in the second functional, once it is predicted to gain under 4 meV more in the first or 8 meV in the second, and that gain is counted. One that runs out of steps may have up to 50 meV left. The size correction (after Kumagai and Oba) uses a static permittivity of 17 to 22 by axis.", "An electron that might trap itself beside it wasn't sought. Only the nearest neighbours are listed, so longer bonds may be left out.", "The remaining notes are on the crystal's structure and ground state.", "The gap in r²SCAN+rVV10 is typically 20 to 30% too narrow, by our tests."], "caution": "Some of these results are doubtful; see the notes after them.", "values": {"host_band_gap_eV": 1.55, "stable_charges": [0], "transition_levels": [], "formation_energy_with_fermi_level_at_valence_band_top_eV": {"0": -0.1}, "formation_energy_with_fermi_level_in_mid_gap_eV": -0.1, "growth_for_these_energies": {"favours_the_defect": "most", "chemical_potentials_from_elements_at_0_K_eV": {"S": -0.6, "Se": -0.48}, "in_equilibrium_with": ["the phases into which the crystal would decompose, in its place", "elemental Ge", "solid GeS₂ from the Materials Project"]}}, "structure": {"cell": {"a": 3.703, "b": 4.499, "c": 10.748}, "sites": [["Ge", "2a", 0, 0.1086, 0], ["Ge", "2b", 0.5, 0.3558, 0.2485], ["Se", "2a", 0, 0.2617, 0.7685], ["S", "2b", 0.5, 0.2392, 0.4682]], "relaxed_in": "r²SCAN+rVV10", "starting_structure": "a calculated one from the Materials Project"}, "ground_state": {"method": "r²SCAN+rVV10", "program": "our DFT code", "energy_above_hull_meV_per_atom": 31, "magnetic_order": "none"}, "notes_on_the_results": {"notes": ["Aligned by the mean electrostatic potential, HSE06's valence-band top lies 0.11 eV below r²SCAN+rVV10's, and its conduction-band bottom 0.21 eV above r²SCAN+rVV10's, whose gap is 1.24 eV with the supercell's settings. Unless it is said below, a deep level stays put while those edges move, so its depth changes by that edge's shift.", "The defect is neutral at every Fermi level, with no level in the gap.", "At a charge of 0, it has 3 Ge at 2.42 Å, where Se had 3 Ge at 2.54 to 2.58 Å.", "These energies put the crystal 31 meV per atom above its competing phases of other formulas, so it is taken as level with them, which narrows the chemical potentials' range or fixes them.", "With the Fermi level at the valence-band top, the formation energy is 1.90 eV at a charge of +2 and 2.44 eV at +1. By these runs those charges are never stable, and in a larger cell the defect may not keep them."]}, "run_times": {"this_property": ["Our DFT code, r²SCAN single point, 2 runs (8 atoms): 10 s (60 k-points) and 10 s (210 k-points) on 4 vCPUs (Intel Xeon 6975P-C).", "Our DFT code, r²SCAN single point with band energies, 5 runs (8 atoms): from 6 s (60 k-points, bands at 10 k-points) to 17 s (60 k-points, bands at 84 k-points) on 4 vCPUs, summing to 50 s.", "Our DFT code, HSE06 single point with band energies (8 atoms, 96 k-points, bands at 4 k-points): 69 s on 16 vCPUs (AMD EPYC).", "Our DFT code, r²SCAN DFPT Γ-point phonons, permittivity and Born charges with their ground state (8 atoms, 120 k-points, 360-point k-mesh for the density and further k-points of its own for the field's response): 1.8 min on 16 vCPUs (AMD EPYC).", "pydefect, finite-size charge corrections, 15 runs: 2 s each on 4 vCPUs (AMD EPYC), summing to 30 s.", "Its runs, timed or not, include those on the perfect crystal, and any on an element, but not those behind its hull of competing phases."]}}